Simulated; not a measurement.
{"material": "amorphous Al₄₃Si₃₄Y₂₃ oxide", "nominal_atomic_percent": {"Al": 16.1, "O": 62.55, "Si": 12.73, "Y": 8.61}, "how_its_cells_were_made": "The learned potential PET-MAD-S 1.6 cooled 6 melts of about 101 atoms (starting temperature 3500 to 4100 K) at 78 to 90 K/ps, with its pressure corrected to DFT's, to 45% of their starting temperature, and then to 300 K in a few ps. VASP, in r²SCAN+rVV10 without spin, then relaxed each glass's atoms and volume at 0 K. Springs kept the hot anions from pairing. So fast a quench leaves more disorder than a real glass has, and the composition may really crystallise or unmix.", "cell": "Number 1 of 6. One cell's values scatter about the glass's.", "atoms_in_the_cell": {"Al": 16, "O": 62, "Si": 13, "Y": 8}, "structure": {"method": "A learned potential's quench, last relaxed in r²SCAN+rVV10 by our DFT code.", "cubic_cell_side_angstrom": 10.802, "positions_angstrom": {"Al": [[0.55, 0.12, 4.5], [1.97, 2.78, 3.09], [1.3, 6.6, 9.88], [5.89, 0.89, 2.98], [8.66, 7.25, 9.78], [7.72, 5.57, 1.87], [5.18, 7.2, 6.37], [7.84, 8.39, 6.76], [3.06, 4.44, 6.36], [8.35, 10.19, 4.72], [9.74, 1.76, 9.64], [6.74, 7.81, 3.74], [3.82, 6.44, 4.14], [3.66, 8.53, 9.92], [1.91, 3.49, 8.69], [7.84, 9.89, 9.67]], "O": [[7.8, 6.45, 3.4], [3.77, 8.73, 6.33], [8.91, 0.35, 10.31], [7.02, 6.6, 6.44], [8.98, 4.89, 6.51], [7.78, 8.56, 4.92], [3.85, 9.71, 8.63], [6.06, 8.86, 7.0], [2.39, 7.47, 4.52], [4.21, 0.8, 0.08], [9.64, 7.71, 6.54], [9.16, 4.57, 2.42], [2.86, 3.67, 4.33], [7.3, 0.35, 3.79], [10.2, 3.67, 4.54], [1.42, 1.27, 3.61], [6.31, 10.66, 9.56], [8.34, 8.63, 8.54], [1.03, 6.55, 0.8], [3.03, 6.18, 2.48], [10.63, 0.98, 5.94], [1.49, 3.76, 6.92], [3.04, 6.86, 9.62], [4.92, 8.59, 0.26], [6.72, 4.18, 1.35], [6.57, 0.88, 1.28], [2.0, 9.08, 10.39], [8.5, 10.29, 6.49], [0.32, 6.53, 3.26], [0.7, 2.05, 9.32], [1.5, 9.81, 5.4], [4.29, 0.21, 2.65], [5.39, 2.42, 3.66], [10.54, 9.7, 1.0], [9.86, 10.23, 3.85], [5.04, 6.82, 8.13], [3.81, 5.96, 5.9], [9.41, 1.93, 2.44], [10.62, 7.4, 9.13], [1.13, 4.84, 9.6], [1.41, 7.82, 7.09], [5.24, 7.48, 4.52], [6.68, 8.93, 2.37], [4.91, 0.48, 6.81], [3.39, 4.65, 8.16], [4.54, 3.43, 6.01], [2.01, 0.27, 1.05], [8.05, 5.96, 8.76], [1.87, 8.59, 2.19], [8.72, 6.06, 0.36], [0.65, 3.57, 2.24], [9.29, 1.5, 7.94], [3.18, 2.2, 8.66], [10.72, 9.88, 7.9], [6.74, 4.07, 7.72], [3.2, 2.56, 1.78], [6.04, 2.37, 9.87], [4.94, 4.96, 3.72], [6.19, 6.61, 1.38], [7.63, 8.49, 0.04], [4.95, 5.06, 10.16], [9.2, 3.3, 10.19]], "Si": [[4.54, 3.53, 4.39], [9.82, 0.2, 7.1], [10.73, 8.2, 7.64], [4.18, 5.8, 8.97], [4.72, 9.77, 7.22], [6.28, 8.17, 0.99], [1.3, 9.54, 1.03], [7.64, 5.36, 7.3], [3.43, 0.94, 1.55], [1.57, 6.98, 2.36], [9.98, 3.29, 2.99], [2.23, 8.46, 5.76], [5.85, 0.97, 10.63]], "Y": [[10.29, 3.14, 6.57], [8.82, 0.01, 1.86], [5.19, 2.36, 7.78], [4.68, 4.74, 1.51], [10.48, 4.68, 0.55], [9.55, 6.12, 4.6], [2.28, 0.48, 9.43], [7.2, 4.24, 10.04]]}}, "density": {"method": "The volume that VASP's r²SCAN+rVV10 gave after the learned potential's quench.", "known_error": "It was 4% from the measured density (root mean square) in 45 oxide glasses and dense films.", "g_per_cm3": 3.29}, "thermal_conductivity": {"method": "Calculated by the harmonic theory of Allen and Feldman, in r²SCAN+rVV10 without spin, by our plane-wave PAW DFT code. That relaxed the cell's atoms again at its volume, to 0.003 eV/Å, and found its force constants by perturbation theory, at 500 eV and Γ. They were interpolated to 4×4×4 wavevectors, with the long-ranged forces of the Born charges. A mode's diffusivity sums its couplings to the others by the heat flux, and we gave that sum's delta function a Gaussian's standard deviation of 1.4 meV, which is four spacings of the lower half of the modes. The modes have Bose–Einstein statistics, and the structure is frozen at every temperature. Anharmonicity, the long free paths of sound waves, any electrons' heat and a film's interfaces are left out.", "known_error": "It usually reads low, and it failed its check on films. For about 55 bulk oxide glasses at room temperature, it gave a median 0.8 of the measured value, and 0.65 to 1.1 for eight in ten. About a quarter of those were measured as diffusivities, which we multiplied by our own heat capacities. For 19 oxide and nitride films the median was 0.8 too, but that range was 0.5 to 1.6, and it predicted the changes between one laboratory's films no better than assuming none. In–Zn and In–Ga–Zn oxides read 0.45 to 0.75, and no oxide of Hf or Zr could be checked. Other temperatures are nearly unchecked, and the cold values can be much lower still, as Si₃N₄'s was at 100 K.", "at_300_k_w_per_m_k": 0.923, "along_x_y_and_z_at_300_k_w_per_m_k": [0.928, 0.88, 0.959], "by_temperature_w_per_m_k": {"100 K": 0.427, "150 K": 0.615, "200 K": 0.751, "250 K": 0.85, "300 K": 0.923, "400 K": 1.02, "500 K": 1.08, "600 K": 1.11}}, "dielectric_response": {"method": "Perturbation theory in r²SCAN+rVV10 by our DFT code, on a shifted 2×2×2 mesh, with the ions' part from the harmonic modes at Γ. One soft mode can dominate that part in a cell.", "known_error": "These weren't themselves checked against measurements. In 356 oxide cells both constants were a median 2% above those of a method in VASP, whose static constant erred by about 25% against measured oxides. That one was 1.6 to 1.8 times too high for five of nine films with much La or Zr, and only 0.4 to 0.6 of the four highest measured constants, those of Nb₂O₅, SrTa₂O₆, LaLuO₃ and a bismuth borate.", "electronic_dielectric_constant": 2.78, "static_dielectric_constant": 8.22, "mean_born_charges_e": {"Al": 2.78, "O": -1.86, "Si": 3.22, "Y": 3.61}}, "run_times": ["r²SCAN+rVV10 relaxation, perturbation theory with a field and Allen–Feldman sums in our DFT code (99 atoms): 509 s on 16 vCPUs (AMD EPYC)."]}